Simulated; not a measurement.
{"formula": "EuSc2Te4", "space_group": "P2/m", "property": "relaxed structure and formation energy", "method": {"name": "r²SCAN+rVV10", "program": "dft"}, "notes": ["A learned potential took the relaxation's first steps, and DFT finished it. No distortion of lower symmetry was looked for, except any that an order of spins or orbitals brings, so the crystal may be unstable against one.", "The hull is built from a list of measured and predicted phases of these elements, in the same method. Most of those were relaxed by a learned potential and then loosely by DFT, which in a few left the potential's cell as it was.", "In our tests the cohesive energies of 22 transition metals missed by 0.4 eV per atom on average, and a compound carries its elements' errors in proportion.", "A label such as Sc1 counts that element's sites, in the structure's order.", "r²SCAN can make the volume of a compound of divalent Eu 5% too small."], "caution": "Some of these results are doubtful; see the notes after them.", "values": {"formation_energy_eV_per_atom": -1.575, "energy_above_hull_meV_per_atom": 29, "cohesive_energy_eV_per_atom": 4.55, "band_gap_eV": 0.0, "states_at_fermi_level_per_eV_per_atom": 0.17, "unenhanced_sommerfeld_coefficient_mJ_per_K2_per_mol_of_atoms": 0.4, "density_g_per_cm3": 5.55, "volume_Å3_per_atom": 32.15, "magnetic_order": "ferromagnetic", "kind_of_order_is_decided_in_this_method": false, "net_moment_μB_per_formula_unit": 7.0, "formation_energy_with_spin_orbit_eV_per_atom": -1.567, "band_gap_with_spin_orbit_eV": 0.0, "states_at_fermi_level_with_spin_orbit_per_eV_per_atom": null, "dimensions_of_bonding": 3, "is_polar": false, "nearest_neighbours_Å": {"Sc–Te": 2.87, "Eu–Te": 3.17}, "neighbours": {"Eu": "6 Te (2 at 3.17 and 4 at 3.19 Å) [EuTe₆ octahedron, angles 83 to 97°]", "Sc1": "6 Te (4 at 2.95 and 2 at 2.98 Å) [ScTe₆ octahedron]", "Sc2": "6 Te (2 at 2.87 and 4 at 2.93 Å) [ScTe₆ octahedron]", "Te1": "3 Sc (1 at 2.87 and 2 at 2.95 Å) and 1 Eu at 3.17 Å", "Te2": "3 Sc (2 at 2.93 and 1 at 2.98 Å) and 2 Eu at 3.19 Å"}, "lowest_mixture_of_other_formulas": [{"formula": "Sc2Te3", "space_group": "Fddd", "share_of_atoms": 0.714, "formation_energy_eV_per_atom": -1.442, "structure_is_from": "the Materials Project"}, {"formula": "EuTe", "space_group": "Fm-3m", "share_of_atoms": 0.286, "formation_energy_eV_per_atom": -1.973, "structure_is_from": "the Materials Project"}], "energy_above_that_mixture_meV_per_atom": 18}, "structure": {"cell": {"a": 7.205, "b": 4.237, "c": 7.737, "beta": 107.68}, "sites": [["Eu", "1a", 0, 0, 0], ["Sc", "1f", 0, 0.5, 0.5], ["Sc", "1g", 0.5, 0, 0.5], ["Te", "2m", 0.2452, 0, 0.7228], ["Te", "2n", 0.267, 0.5, 0.2725]], "relaxed_in": "r²SCAN+rVV10", "before_relaxation": {"source": "a calculated one, made by putting other elements into a structure from the Materials Project or the Crystallography Open Database and relaxing it with the learned potential PET-OMat", "space_group": "P2/m", "cell": {"a": 7.24, "b": 4.264, "c": 7.835, "beta": 107.4}, "sites": [["Eu", "1a", 0, 0, 0], ["Sc", "1f", 0, 0.5, 0.5], ["Sc", "1g", 0.5, 0, 0.5], ["Te", "2m", 0.2432, 0, 0.7204], ["Te", "2n", 0.2671, 0.5, 0.274]]}}, "notes_on_the_results": {"notes": ["The values with spin–orbit coupling rest on a further run, with no atom moved and the spins started along c. All the others leave it out. The states vary steeply with energy near the Fermi level, so their average can be far from the density at that level itself.", "The states at the Fermi level are averaged over about 0.1 eV. Its bands overlap so little that this average may be what gives it most of them, so they and the Sommerfeld coefficient are only rough.", "Through its 6 Te, Eu shares edges with 2 Eu and 6 Sc, and corners with 6 Sc. Through its 6 Te, Sc1 shares edges with 4 Eu and 6 Sc. Through its 6 Te, Sc2 shares edges with 2 Eu and 6 Sc, and corners with 6 Eu.", "The formation energy is relative to distorted bcc Eu (antiferromagnetic in r²SCAN+rVV10), hcp Sc (ferromagnetic in r²SCAN+rVV10, unlike the real metal; the moments lower that metal by about 40 meV per Sc atom) and trigonal Te.", "The crystal lies 29 meV per atom above another structure of this formula, one built by analogy in space group Pnma. That structure has a formation energy of −1.604 eV per atom and 30.0 Å³ per atom, and is listed with 28 atoms in its primitive cell. On its own mesh of k-points, that structure's gap is 0.1 eV in r²SCAN+rVV10 (a full calculation may find another magnetic order, and a gap that differs by about 1 eV).", "The magnetic order is undecided, since the lowest states are too close to rank with confidence.", "It has no gap, as the valence and conduction bands overlap, by at least 0.15 eV. r²SCAN puts europium's filled 4f states too high, which often closes a gap, and then makes its magnetic order unreliable. In that functional the crystal's electrons nearly fill whole bands, so the real one may well be a semiconductor.", "With spin–orbit coupling it has no gap, as the valence and conduction bands, of both spins together, overlap by at least 0.06 eV. Without it there is none, as they overlap by at least 0.14 eV. The two overlaps come from different k-points, so a change in them needn't all be the coupling's.", "r²SCAN+rVV10 can choose the wrong magnetic order in a metal."], "on_the_method": {"known_error": "On compounds with a large volume per atom in our tests, it missed measured formation enthalpies by 0.06 eV per atom and volumes by 1.7% on average. Its competing phases and elements may have used any of our builds. Put on one zero, their energies agreed within 0.13 meV per atom in nine of ten, but about one magnetic run in fifty ended in another state."}}, "run_times": {"relaxation_and_ground_state": ["r²SCAN+rVV10 single point (7 atoms, 48 k-points, spin-polarised): 32 s on 4 vCPUs (Intel Xeon).", "r²SCAN+rVV10 single point, 14 runs (spin-polarised): from 9 s (14 atoms, 72 k-points, light settings) to 51 s (14 atoms, 192 k-points) on 16 vCPUs, summing to 5.1 min.", "r²SCAN+rVV10 relaxation (7 atoms, 168 k-points, spin-polarised, 5 steps): 10 s on 16 vCPUs (AMD EPYC).", "r²SCAN+rVV10 single point with band energies, 2 runs (7 atoms, 384 k-points, spin-polarised): 18 s (bands at 295 k-points) and 24 s (bands at 15 k-points) on 16 vCPUs.", "r²SCAN+rVV10 single point with density of states (7 atoms, 80 k-points, 640-point k-mesh for the density of states, spin-polarised): 8 s on 16 vCPUs (AMD EPYC).", "r²SCAN+rVV10+SOC single point with density of states (7 atoms, 80 k-points, 640-point k-mesh for the density of states): 74 s on 16 vCPUs (Intel Xeon).", "r²SCAN+rVV10+SOC single point with band energies (7 atoms, 80 k-points, bands at 17 k-points): 14 s on 16 vCPUs (AMD EPYC).", "Together these used 2.0 vCPU-hours."]}}